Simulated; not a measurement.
{"formula": "Au5Zn4Sn", "space_group": "P4/mmm", "property": "electric field gradients and quadrupole couplings", "method": {"name": "r²SCAN", "program": "dft", "known_error": "These runs use's own PAW data, which differ from the ground state's."}, "notes": ["The gradients are for atoms at rest. Vzz is the tensor's principal value of largest size. A coupling is the size of eQVzz/h, for the isotope's tabulated quadrupole moment Q (Stone, IAEA, INDC(NDS)-0833, 2021). A site's number counts its element's sites in the structure's order.", "Spin–orbit coupling is left out, which can move the gradients at and beside Au and Sn. In our tests it moved some heavy elements' by next to nothing, and Bi's in Bi₂Se₃ by over half."], "caution": "Some of these results are doubtful; see the notes after them.", "structure": {"cell": {"a": 3.226, "c": 16.19}, "sites": [["Au", "1a", 0, 0, 0], ["Au", "2g", 0, 0, 0.1867], ["Au", "2g", 0, 0, 0.3717], ["Zn", "2h", 0.5, 0.5, 0.0928], ["Zn", "2h", 0.5, 0.5, 0.2794], ["Sn", "1d", 0.5, 0.5, 0.5]], "relaxed_in": "r²SCAN", "starting_structure": "a calculated one from the Alexandria database"}, "values": {"sites": {"Au1": {"Vzz_1e21_V_per_m2": -4.07, "asymmetry": 0.0, "Vzz_axis": "along c (towards a neighbouring Au)", "isotope": "197Au", "quadrupole_coupling_size_MHz": 53.9, "highest_NQR_line_MHz": 26.9}, "Au2": {"Vzz_1e21_V_per_m2": -4.68, "asymmetry": 0.0, "Vzz_axis": "along c (towards a neighbouring Au)", "isotope": "197Au", "quadrupole_coupling_size_MHz": 61.9, "highest_NQR_line_MHz": 31.0}, "Au3": {"Vzz_1e21_V_per_m2": -3.44, "asymmetry": 0.0, "Vzz_axis": "along c (towards a neighbouring Au)", "isotope": "197Au", "quadrupole_coupling_size_MHz": 45.6, "highest_NQR_line_MHz": 22.8}, "Zn1": {"Vzz_1e21_V_per_m2": -0.19, "asymmetry": 0.0, "isotope": "67Zn", "quadrupole_coupling_size_MHz": 0.557, "highest_NQR_line_MHz": 0.167}, "Zn2": {"Vzz_1e21_V_per_m2": 1.1, "asymmetry": 0.0, "isotope": "67Zn", "quadrupole_coupling_size_MHz": 3.25, "highest_NQR_line_MHz": 0.974}, "Sn": {"Vzz_1e21_V_per_m2": 1.72, "asymmetry": 0.0}}}, "ground_state": {"method": "r²SCAN", "program": "dft", "energy_above_hull_meV_per_atom": 67, "magnetic_order": "none"}, "notes_on_the_results": {"notes": ["At Au1, a coarser mesh of k-points changes the gradient by 7%.", "By Löwdin's projections in the DFT code, Au1's d orbitals hold 9.79 electrons, and dxy + dx²−y² − (dxz + dyz)/2 − dz² is 0.00, with z along the axis of Vzz; Au2's d orbitals hold 9.79 electrons, and dxy + dx²−y² − (dxz + dyz)/2 − dz² is 0.00, with z along the axis of Vzz; Au3's d orbitals hold 9.75 electrons, and dxy + dx²−y² − (dxz + dyz)/2 − dz² is +0.02, with z along the axis of Vzz. These counts move charge from anions to cations, so they compare only between sites with like neighbours, and to about 0.03 electron. A positive imbalance makes Vzz more positive, but uneven p orbitals, which aren't counted, often outweigh it.", "The gradient at Au1, Au2 and Au3 is less sure than the known error says. Those of linear gold(I) were 11 to 38% too small, and those of square-planar gold(III) up to 1.9 mm/s off, most of all where the measured one is near zero.", "At Zn1, Zn2 and Sn, a coarser mesh of k-points may change the gradient by up to a quarter, or by 0.04 × 10²¹ V/m² where it is small."]}, "run_times": {"this_property": ["r²SCAN single point with electric field gradients (10 atoms, 2,352 k-points): 54 s on 4 vCPUs (Intel Xeon).", "r²SCAN single point with electric field gradients on a coarser k-mesh as a check (10 atoms, 1,176 k-points): 66 s on 4 vCPUs (Intel Xeon).", "r²SCAN single point (10 atoms, 512 k-points): 47 s on 4 vCPUs (Intel Xeon).", "Together these used 11 vCPU-minutes."]}}